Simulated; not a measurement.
{"formula": "Sr2TiO4", "space_group": "I4/mmm", "property": "point defect", "of": {"defect": "La on Sr's site"}, "method": {"name": "HSE06 supercell at one k-point, with the atoms held where r²SCAN left them after a search in PBEsol, and corrected for its size", "program": "VASP 6.6.1, with our DFT code for the band gap and the permittivities, and pydefect 0.10.1 for the correction", "known_error": "Twenty donors' levels were 0.13 eV from measured ones on average, but the eight deeper than 0.1 eV were 0.3 off and the worst 1.2."}, "notes": ["Charges from +2 to −1 were calculated, in a supercell of 63 atoms whose images lie 10.4 Å apart. There, at one mean-value k-point, away from Γ, VASP relaxed ten defect structures with PBEsol, and then, with r²SCAN, the best at each charge that the defect held. A relaxation stops, often at its first step in the second functional, once it is predicted to gain under 4 meV more in the first or 8 meV in the second, and that gain is counted. One that runs out of steps may have up to 50 meV left. The size correction (after Kumagai and Oba) uses a static permittivity of 19 to 80 by axis.", "Only the nearest neighbours are listed, so longer bonds may be left out.", "A shallow level's depth isn't the hybrid's own, since the model takes its mass and permittivity from the study in r²SCAN. In such a compound of Ti, HSE06's gap may be too wide as well as too narrow, and the levels' depths err with it.", "The remaining notes are on the crystal's structure and ground state.", "The gap in r²SCAN is typically 20 to 30% too narrow, by our tests."], "caution": "Some of these results are doubtful; see the notes after them.", "structure": {"cell": {"a": 3.889, "c": 12.584}, "sites": [["Sr", "4e", 0, 0, 0.3547], ["Ti", "2a", 0, 0, 0], ["O", "4c", 0, 0.5, 0], ["O", "4e", 0, 0, 0.1579]], "relaxed_in": "r²SCAN", "starting_structure": "a measured one from the Crystallography Open Database"}, "values": {"host_band_gap_eV": 3.52, "stable_charges": [1, 0], "transition_levels": [{"charges": "+1/0", "above_valence_band_eV": 3.52, "below_conduction_band_eV": 0.0, "kind": "shallow donor"}]}, "ground_state": {"method": "r²SCAN", "program": "our DFT code", "energy_above_hull_meV_per_atom": 0, "magnetic_order": "none"}, "notes_on_the_results": {"notes": ["VASP then ran HSE06 on three of the defect's structures and on the perfect cell, with the atoms held. Those are the states that were stable in r²SCAN or might become so, and the hybrid hasn't tested any other charge. The valence-band top is the perfect cell's highest level, moved by r²SCAN's step from its k-point to the true top, and the gap of 3.5 eV is HSE06's by our DFT code.", "A carrier is widely spread in the hybrid. In so small a cell its exchange with itself and the size correction then make its level too deep, so that isn't settled.", "A charge of +2 isn't counted, since its last carriers are probably the band's own, which only so small a cell holds near the defect.", "As the Fermi level rises through the gap, the defect's charge seems to go from +2 to +1, then 0. (+2/+1) isn't settled, and came out 0.02 eV above the valence-band top and 3.50 eV below the conduction-band bottom. (+1/0) is shallow: no deeper state of its electron was found, and a hydrogen-like model with a calculated band mass of 0.66 free-electron masses binds it by under 0.01 eV. No negative state was found to be stable in the gap.", "Counting from the valence-band top, the study from r²SCAN's energies, in the same gap, has (+1/0) shallow, under 0.01 eV from the conduction-band bottom by a hydrogen-like model.", "At a charge of +1, it has 9 O at 2.37 to 2.68 Å, where Sr had 9 O at 2.48 to 2.75 Å. At a charge of +2, with one unpaired electron, it has 9 O at 2.36 to 2.66 Å, where Sr had 9 O at 2.48 to 2.75 Å.", "In HSE06 some of the charge is in a band at a charge of 0, so that state is left out.", "At a charge of +2 a carrier has a wide orbital, which in so small a cell gains up to 0.15 eV too much by exchange with itself, so it may be bound that much less.", "Where La has a partly filled d or f shell, its levels are less sure, since its structures and spins are r²SCAN's, and a hybrid too can misplace such a shell. That near the valence-band top, and at so high a charge, (+2/+1) may not lie in the gap at all, given the error of the correction for the cell's size. At a charge of −1 the extra electrons spread widely from each of the search's usual starting structures that settled in PBEsol, whose conduction band lies too low. So four distorted starting structures were relaxed again at a k-point where that band lies 0.34 eV higher. None gave a settled structure with those electrons localised in the gap. A DX centre isn't ruled out.", "These further numbers aren't settled. A state at a charge of 0 isn't counted, since some of the charge is in a band. If it is counted, then by HSE06's own states, at +2, +1 and 0, (+1/0) lies 0.19 eV inside the conduction band. The energy of so spread an electron depends on the cell. At its one k-point, the perfect crystal's lowest empty level lies 0.42 eV above the conduction-band bottom, and the electron gains up to 0.15 eV by exchange with itself.", "The remaining notes are on the crystal's structure and ground state.", "Learned potentials relaxed some other structures of this formula and put them higher, and DFT didn't calculate them, so one may still be lower."]}, "run_times": {"this_property": ["Our DFT code, r²SCAN single point (7 atoms, 100 k-points): 4 s on 4 vCPUs (Intel Xeon 6975P-C).", "Our DFT code, HSE06 single point with band energies (7 atoms, 147 k-points, bands at 4 k-points): 29 s on 16 vCPUs (AMD EPYC).", "Our DFT code, r²SCAN single point with band energies (7 atoms, 243 k-points, bands at 4 k-points): 5 s on 4 vCPUs (AMD EPYC).", "Our DFT code, r²SCAN DFPT Γ-point phonons, permittivity and Born charges with their ground state (7 atoms, 147 k-points, further k-points of its own for the field's response): 22 s on 4 vCPUs (Intel Xeon 6975P-C).", "pydefect, finite-size charge corrections, 13 runs: 2 to 3 s each on 4 vCPUs (AMD EPYC), summing to 30 s.", "Its runs, timed or not, include those on the perfect crystal, and the semilocal search for the defect's structures."]}}